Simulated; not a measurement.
{"formula": "SrFeIrAs2", "space_group": "I-4m2", "property": "magnetic ground state among collinear orders", "method": {"name": "r²SCAN", "program": "dft", "known_error": "On metals of V to Ni other than oxides and halides in our tests, it told rightly whether a magnet has a net moment or is an antiferromagnet in 82 of 96, made strong magnets' net moments 14% too large on average, and gave moments to 13 of 22 that have no magnetic order. Its competing phases and elements may have used any of our builds. Put on one zero, their energies agreed within 0.13 meV per atom in nine of ten, but about one magnetic run in fifty ended in another state."}, "notes": ["The moments are spins alone, and a site's is that within a sphere whose radius is about 0.4 of its atom's shortest bond.", "The values with spin–orbit coupling rest on a further run, with no atom moved and the spins started along c. All the others leave it out.", "r²SCAN puts the magnetic metals Cr, Fe and Co too low in energy beside many of their compounds, so one that has been made can seem unstable, most of all where that element is among its competing phases.", "Plain r²SCAN's moments in the antiferromagnetic metals that we tested were about right where the measured ones are large, but 1 to 2 μB too high where those are about 2 μB or less. Plain r²SCAN also gives moments, small or large, to many metals that have no magnetic order."], "caution": "Some of these results are doubtful; see the notes after them.", "values": {"magnetic_order": "antiferromagnetic", "kind_of_order_is_decided_in_this_method": true, "net_moment_μB_per_formula_unit": 0.0, "site_moments_μB": {"Fe": [2.85, -2.85]}, "with_spin_orbit": {"sizes_of_spin_moments_μB": {"Fe": 2.84}}, "without_it_on_the_same_k_points": {"sizes_of_spin_moments_μB": {"Fe": 2.85}}, "list_of_orders": [{"order": "the ground state's order (spins opposed in all of the Fe–Fe pairs at 4.02 Å and half at 6.79 Å)", "energy_meV_per_magnetic_atom": -246}, {"order": "spins opposed in half of the Fe–Fe pairs at 4.02 Å and half at 6.79 Å", "energy_meV_per_magnetic_atom": -174}, {"order": "parallel spins", "energy_meV_per_magnetic_atom": 0}, {"order": "spins opposed in none of the Fe–Fe pairs at 4.02 Å and all at 6.79 Å", "energy_meV_per_magnetic_atom": 21}]}, "structure": {"cell": {"a": 4.028, "c": 12.27}, "sites": [["Sr", "2a", 0, 0, 0], ["Fe", "2c", 0, 0.5, 0.25], ["Ir", "2d", 0, 0.5, 0.75], ["As", "4e", 0, 0, 0.3631]], "relaxed_in": "r²SCAN", "starting_structure": "a calculated one from the Open Quantum Materials Database"}, "ground_state": {"method": "r²SCAN", "program": "dft", "energy_above_hull_meV_per_atom": 108}, "notes_on_the_results": {"notes": ["By their coarse meshes of k-points, the list's energies can be several meV off.", "Spins are opposed in all of the Fe–Fe pairs at 4.03 Å and in none at 5.70 Å. The spins form alternating (110) layers, 2.8 Å apart.", "This is the lowest state found from five collinear starts. The list's distances and energies, per Fe, are from rougher runs with fewer k-points, on the structure relaxed from parallel spins. With the two compared states relaxed and with the full k-points, this state lies 248 meV per Fe below parallel spins. The list leaves out the state without moments, which lies at +315."]}}